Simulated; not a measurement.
{"formula": "Sc4Rh5Al", "space_group": "P4/mmm", "property": "orbital make-up of the electronic states", "method": {"name": "r²SCAN, with Löwdin's projections of the states", "program": "our DFT code", "known_error": "In our tests on 61 crystals, our DFT code and VASP agreed within 0.05 eV on a centre and 1 point on a share nine times in ten, but another choice of orbitals often changes a share by 10 to 60% of itself, and typically moves a centre by 0.1 eV, or by 0.3 for an early metal's d and 0.7 for a metal's p."}, "notes": ["Our DFT code projects the states on free atoms' orbitals, made orthogonal by Löwdin's method, and our own script averages over energy, so counts and shares are approximate.", "A shell's centre is the mean energy of the middle 80% of its filled states, over all its element's atoms, and its marks are the means around their 10% and 90% points. Its count includes its share of the bonds, so a formally empty shell has one too.", "Energies are from the Fermi level, and states are counted down to −12 eV, or −17 for Sc 3d and Al 3p. A shell may have gaps between its marks, so its centre is a mean and needn't be a level. Weight in a distant band can pull a mark far out, and the centre too.", "Densities of states are of both spins, and are converged to about 5%, except beside narrow peaks and in dips. Those at the Fermi level are averaged over about 0.1 eV, so beside a steep edge they take in its tail.", "The rest of the states lies in shells that aren't named, such as most elements' outer s, or in no orbital, as between the atoms. Most metals' empty p shells aren't projected on, so their neighbours' counts and shares take in part of that weight.", "The d shell of Sc is wide enough to take in part of the neighbours' states, so its weight in the filled states and at the Fermi level can be too high."], "structure": {"cell": {"a": 3.17, "c": 15.779}, "sites": [["Sc", "2g", 0, 0, 0.1027], ["Sc", "2g", 0, 0, 0.3076], ["Rh", "1c", 0.5, 0.5, 0], ["Rh", "2h", 0.5, 0.5, 0.2046], ["Rh", "2h", 0.5, 0.5, 0.4099], ["Al", "1b", 0, 0, 0.5]], "relaxed_in": "r²SCAN", "starting_structure": "a calculated one from the Alexandria database"}, "values": {"filled_shells": {"Sc 3d": {"electrons_per_atom": 1.8, "centre_eV": -2.78, "lower_mark_eV": -4.3, "upper_mark_eV": -0.8}, "Rh 4d": {"electrons_per_atom": 8.4, "centre_eV": -2.99, "lower_mark_eV": -4.3, "upper_mark_eV": -1.7}, "Al 3p": {"electrons_per_atom": 2.1, "centre_eV": -3.94, "lower_mark_eV": -6.8, "upper_mark_eV": -1.0}}, "states_at_the_fermi_level_per_eV_per_atom": 0.23, "mean_states_per_eV_per_atom_in_ranges_from_the_fermi_level": {"−1.5 to 0 eV": 0.35, "−0.3 to 0 eV": 0.23, "0 to 0.3 eV": 0.28, "0 to 1.5 eV": 0.66}, "shares_at_the_fermi_level_percent": {"Rh 4d": 47, "Sc 3d": 27, "Al 3p": 9, "the rest": 17}, "states_at_the_fermi_level_per_eV_per_atom_of_its_element": {"Sc 3d": 0.16, "Rh 4d": 0.22, "Al 3p": 0.22}}, "ground_state": {"method": "r²SCAN", "program": "our DFT code", "energy_above_hull_meV_per_atom": 33, "magnetic_order": "none"}, "notes_on_the_results": {"notes": ["Within 1.5 eV of the Fermi level the density of states, per eV and atom and averaged over about 0.1 eV, is highest (1.05) at the upper end of that range. Within 1.5 eV of the Fermi level it is lowest (0.19) at +0.05 eV."]}, "run_times": {"this_property": ["Our DFT code, r²SCAN single point with density of states (10 atoms, 363 k-points, 2,205-point k-mesh for the density of states): 14 s on 16 vCPUs (AMD EPYC)."]}}